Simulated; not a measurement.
{"formula": "Hg3ZnS4", "space_group": "P-43m", "property": "point defect", "of": {"defect": "Li on Zn's site"}, "method": {"name": "DD-RSH-CAM supercell at one k-point, with the atoms held where r²SCAN+rVV10 left them after a search in PBEsol, and corrected for its size", "program": "VASP 6.6.1, with our DFT code for the band gap and the permittivities, and pydefect 0.10.1 for the correction", "known_error": "Four deep acceptors' levels were 0.4 to 1.2 eV deeper than measured."}, "notes": ["Those differ slightly, which adds to the error of any difference between the runs, and can by itself fail a check.", "Charges from +3 to −1 were calculated, in a supercell of 48 atoms whose images lie 10.0 Å apart. There, at one mean-value k-point, away from Γ, VASP relaxed 15 defect structures with PBEsol, and then, with r²SCAN+rVV10, the best at each charge that the defect held. A relaxation stops, often at its first step in the second functional, once it is predicted to gain under 4 meV more in the first or 8 meV in the second, and that gain is counted. One that runs out of steps may have up to 50 meV left. The size correction (after Kumagai and Oba) uses a static permittivity of 18.5, from our DFT code's perturbation theory with r²SCAN. That functional gives this crystal a direct gap of only 0.44 eV, so the permittivity is a rough one, from a coarse k-mesh that avoids the points of high symmetry.", "This Li has no valence electron left to give once the defect's charge is −1, so at +1 the further holes are on the host's atoms. Only the nearest neighbours are listed, so longer bonds may be left out."], "caution": "Some of these results are doubtful; see the notes after them.", "values": {"host_band_gap_eV": 1.28, "stable_charges": [1, -1], "transition_levels": [{"charges": "+1/-1", "above_valence_band_eV": 0.39, "below_conduction_band_eV": 0.89}]}, "structure": {"cell": {"a": 5.757}, "sites": [["Hg", "3c", 0, 0.5, 0.5], ["Zn", "1a", 0, 0, 0], ["S", "4e", 0.2343, 0.2343, 0.2343]], "relaxed_in": "r²SCAN+rVV10", "starting_structure": "a calculated one from the Alexandria database"}, "ground_state": {"method": "r²SCAN+rVV10", "program": "our DFT code", "energy_above_hull_meV_per_atom": 42, "magnetic_order": "none"}, "notes_on_the_results": {"notes": ["VASP then ran DD-RSH-CAM on three of the defect's structures and on the perfect cell, with the atoms held. Those are the states that were stable in r²SCAN or might become so, and the hybrid hasn't tested any other charge. The valence-band top is the perfect cell's highest level, moved by r²SCAN's step from its k-point to the true top, and the gap of 1.3 eV is DD-RSH-CAM's by our DFT code. These values leave out spin–orbit coupling, which narrows the ground state's gap by 0.04 eV. DD-RSH-CAM's share of exact exchange falls from 100% at short range to 12% at long range, which is the inverse of the crystal's electronic permittivity, and is half way between at 0.4 Å.", "As the Fermi level rises through the gap, the defect's charge goes from +1 to −1. (+1/−1) lies 0.39 eV above the valence-band top and 0.89 eV below the conduction-band bottom. It takes more than one electron at once (negative U), and there the charge 0 lies 0.37 eV higher by a hydrogen-like estimate.", "Counting from the valence-band top, the study from r²SCAN+rVV10's energies, in HSE06's gap of 1.0 eV, has (+1/−1) at 0.14 eV. That puts (+1/−1) 0.91 eV below HSE06's conduction-band bottom.", "At a charge of −1, it has 4 S at 2.39 Å, where Zn had 4 S at 2.34 Å. At a charge of +1, it has 4 S at 2.28 to 2.39 Å, where Zn had 4 S at 2.34 Å, and lies 0.5 Å off the site, and 2 S atoms have moved 0.9 Å off their sites, and two S have formed a bond of 2.09 Å.", "At a charge of +2, DD-RSH-CAM leaves a force of 1.0 eV/Å, net of any in the perfect cell, on an atom of a localised state that misses being stable by 0.07 eV, so that state might gain up to some tenths of an eV by relaxing.", "The remaining notes are on the crystal's structure and ground state.", "In r²SCAN+rVV10, a gap as narrow as this crystal's is often half the real one, or less."]}, "run_times": {"this_property": ["Our DFT code, r²SCAN DFPT permittivity and Born charges with their ground state (8 atoms, 256 k-points, further k-points of its own for the field's response): 1.7 min on 4 vCPUs (AMD EPYC 7R13).", "Our DFT code, RPA@r²SCAN dielectric matrix at one q-point with its ground state (8 atoms, 4 k-points, 796 empty bands, 150 eV screening cutoff): 12 s on 16 vCPUs (AMD EPYC).", "Our DFT code, DD-RSH-CAM single point (8 atoms, 5×5×5 k-mesh): 31 s on 16 vCPUs (AMD EPYC).", "Our DFT code, DD-RSH-CAM's screened stand-in single point with band energies (8 atoms, 5×5×5 k-mesh, bands at 2 k-points): 64 s on 16 vCPUs (AMD EPYC).", "Our DFT code, r²SCAN single point, 2 runs (8 atoms): 4 s (54 k-points) and 6 s (256 k-points) on 4 vCPUs (AMD EPYC).", "Our DFT code, r²SCAN single point with band energies, 3 runs (8 atoms): from 5 s (128 k-points, bands at 2 k-points) to 12 s (128 k-points, bands at 48 k-points) on 4 vCPUs (AMD EPYC), summing to 25 s.", "Our DFT code, HSE06 single point with band energies (8 atoms, 5×5×5 k-mesh, bands at 2 k-points): 45 s on 16 vCPUs (AMD EPYC).", "Our DFT code, r²SCAN DFPT permittivity and Born charges with their ground state (8 atoms, 54 k-points): 1.7 min on 4 vCPUs (AMD EPYC).", "Our DFT code, r²SCAN DFPT Γ-point phonons with their ground state (8 atoms, 54 k-points): 9.4 min on 4 vCPUs (AMD EPYC).", "pydefect, finite-size charge corrections, 19 runs: 2 to 3 s each on 4 vCPUs, summing to 42 s.", "Its runs, timed or not, include those on the perfect crystal, and the semilocal search for the defect's structures."]}}